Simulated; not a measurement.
{"formula": "Li2MgIn", "space_group": "Fm-3m", "property": "electron–phonon coupling and superconductivity", "method": {"name": "Harmonic phonons and their coupling to the electrons by linear response in r²SCAN, without spin–orbit coupling, and then the isotropic Eliashberg equations, with an assumed μ* of 0.13, the conventional value (arXiv:cond-mat/9604124), which we take at the phonons' root mean square energy", "program": "dft", "known_error": "In our tests on 39 superconductors it gave 0.3 to 5.5 times the measured transition temperature, and typically 1.3 times, on 20 its λ was typically 1.5 times the value inferred from experiment, and a few metals that hardly superconduct, or don't, got transitions of up to 12 K."}, "notes": ["The mesh of phonons stands for a supercell 14 Å wide. The electrons' smearing of 0.4 eV, with which the phonons were calculated, can hide a weak charge-density wave. For the sums over the Fermi surface, the phonons and their coupling were interpolated onto a much denser mesh.", "A transition temperature of zero means that none was found down to 0.1 K.", "Our own script gets the gap at 0 K, which is Δ and not 2Δ, from the isotropic transition by Mitrović's fit, the coherence length from that gap, and the penetration depth from λ and the plasma energy, as means over directions for a crystal without defects.", "The remaining notes are on the crystal's structure and ground state.", "A real form can lie above another if it is made at high pressure or temperature. DFT can also misrank two forms, as r²SCAN puts rutile above anatase, and hcp Co above bcc."], "caution": "Some of these results are doubtful; see the notes after them.", "structure": {"cell": {"a": 6.675}, "sites": [["Li", "8c", 0.25, 0.25, 0.25], ["Mg", "4a", 0, 0, 0], ["In", "4b", 0.5, 0.5, 0.5]], "relaxed_in": "r²SCAN", "starting_structure": "a calculated one from the Materials Project"}, "values": {"electron_phonon_coupling_lambda": 0.38, "lambda_by_the_element_that_moves": {"Li": 0.1, "Mg": 0.09, "In": 0.18}, "three_lowest_branches_share_of_lambda_percent": 51, "most_strongly_coupled_share_of_the_zone_that_gives_half_of_lambda_percent": 43, "superconducting_temperature_K": 0.17, "superconducting_temperature_at_other_mu_star_K": {"0.10": 0.43, "0.16": 0}, "superconducting_temperature_anisotropic_K": 0.18, "superconducting_temperature_by_mcmillans_formula_K": 0.21, "superconducting_temperature_by_allen_and_dynes_formula_K": 0.21, "superconducting_gap_meV": 0.025, "london_penetration_depth_nm": 34, "coherence_length_nm": 6300, "sommerfeld_coefficient_with_phonon_enhancement_mJ_per_K2_per_mol_of_formula_units": 3.7, "states_of_both_spins_at_fermi_level_per_eV_per_atom": 0.29, "plasma_energy_eV": 6.7, "root_mean_square_fermi_speed_1e6_m_per_s": 1.06, "coupling_weighted_logarithmic_mean_phonon_energy_meV": 15, "coupling_weighted_root_mean_square_phonon_energy_meV": 24, "lambda_times_mean_square_phonon_energy_meV2": 210, "phonon_energy_below_which_half_of_lambda_lies_meV": 11, "highest_phonon_energy_meV": 45}, "ground_state": {"method": "r²SCAN", "program": "dft", "energy_above_hull_meV_per_atom": 23, "magnetic_order": "none"}, "notes_on_the_results": {"notes": ["The anisotropic transition temperature is from equations that let the gap vary over the Fermi surface, and follow the density of states away from the Fermi level. At a quarter of that temperature, the middle 90% of the states at the Fermi level have gaps of 0.022 to 0.031 meV, a spread of 35% of their mean. With a transition under 1 K, that spread is unsure, and isn't among the values.", "With an eighth of the points on the mesh for the Fermi surface, λ comes out within 1%, and the transition within 0.1 K. The full mesh's density of states is within 3% of the converged one. The phonons' own mesh wasn't refined. The phonons were calculated directly at none of the wavevectors that would double the primitive cell, so an instability there could be missed.", "The remaining notes are on the crystal's structure and ground state.", "The crystal lies 23 meV per atom above another structure of this formula, one built by analogy with a form of Li₂MgSi, in space group P-43m."]}, "run_times": {"this_property": ["r²SCAN single point (4 atoms, 5×5×5 k-mesh): 5 s on 4 vCPUs (Intel Xeon).", "r²SCAN relaxation, 2 runs (4 atoms, 2 steps): 7 s (8×8×8 k-mesh) and 13 s (14×14×14 k-mesh) on 4 vCPUs (Intel Xeon).", "r²SCAN DFPT electron–phonon coupling with its ground state, Boltzmann resistivity and Eliashberg equations (4 atoms, 9×9×9 k-mesh, 3×3×3 q-mesh, 26×26×26 fine k- and q-mesh): 6.6 min on 16 vCPUs (Intel Xeon).", "Together these used 1.8 vCPU-hours."]}}